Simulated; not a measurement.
{"formula": "ZnS", "space_group": "R3m", "property": "band gap under pressure", "method": {"name": "r²SCAN, from cells of slightly less and more volume with the shape and atoms relaxed, at 0 K", "program": "dft", "known_error": "In our tests of r²SCAN on nine mostly stiff crystals without moments, the gap's dE/d ln V was on average 1.0 eV from the measured one and its dE/dP 7 meV per GPa, though a soft crystal's error per GPa can be many times that."}, "notes": ["The remaining notes are on the crystal's structure and ground state.", "The gap in r²SCAN is typically 20 to 30% too narrow, by our tests."], "values": {"gap_slope_with_pressure_meV_per_GPa": 58.7, "gap_slope_with_log_volume_eV": -4.61, "least_direct_gap_slope_with_log_volume_eV": -4.61, "hydrostatic_bulk_modulus_GPa": 78.5}, "measured": ["Measured on ZnS (sphalerite, F-43m): bulk modulus 75.2 GPa (isotropic polycrystal average).", "Measured on ZnS (cubic, F-43m): bulk modulus 76.5 GPa (single crystal, 293 K, from single-crystal elastic constants).", "Measured on ZnS (cubic ZnS type, F-43m): bulk modulus 76 GPa (mean cation polyhedral modulus, equals crystal's by symmetry).", "Measured on ZnS (phase not stated): pressure slope of the gap 64 meV/GPa (linear coefficient).", "Measured on ZnS (phase not stated): pressure slope of the gap 57 meV/GPa (direct gap).", "Measured on ZnS (β, F-43m): pressure slope of the gap 57 meV/GPa."], "structure": {"cell": {"a": 3.811, "c": 149.437}, "sites": [["Zn", "3a", 0, 0, 0], ["Zn", "3a", 0, 0, 0.0417], ["Zn", "3a", 0, 0, 0.1042], ["Zn", "3a", 0, 0, 0.1667], ["Zn", "3a", 0, 0, 0.2292], ["Zn", "3a", 0, 0, 0.2917], ["Zn", "3a", 0, 0, 0.3542], ["Zn", "3a", 0, 0, 0.4167], ["Zn", "3a", 0, 0, 0.4792], ["Zn", "3a", 0, 0, 0.5209], ["Zn", "3a", 0, 0, 0.5834], ["Zn", "3a", 0, 0, 0.6458], ["Zn", "3a", 0, 0, 0.7292], ["Zn", "3a", 0, 0, 0.7917], ["Zn", "3a", 0, 0, 0.875], ["Zn", "3a", 0, 0, 0.9375], ["S", "3a", 0, 0, 0.0156], ["S", "3a", 0, 0, 0.0573], ["S", "3a", 0, 0, 0.1198], ["S", "3a", 0, 0, 0.1823], ["S", "3a", 0, 0, 0.2448], ["S", "3a", 0, 0, 0.3073], ["S", "3a", 0, 0, 0.3698], ["S", "3a", 0, 0, 0.4323], ["S", "3a", 0, 0, 0.4948], ["S", "3a", 0, 0, 0.5365], ["S", "3a", 0, 0, 0.599], ["S", "3a", 0, 0, 0.6615], ["S", "3a", 0, 0, 0.7448], ["S", "3a", 0, 0, 0.8073], ["S", "3a", 0, 0, 0.8907], ["S", "3a", 0, 0, 0.9531]], "relaxed_in": "r²SCAN", "starting_structure": "a measured one from the Crystallography Open Database"}, "ground_state": {"method": "r²SCAN", "program": "dft", "energy_above_hull_meV_per_atom": 0, "band_gap_eV": 2.71, "magnetic_order": "none"}, "notes_on_the_results": {"notes": ["With 2% less and more volume (steps of 0.02 in ln V), and the shape and atoms relaxed, the pressure changes by +1.64 and −1.50 GPa, which is a bulk modulus of 78.5 GPa. Each 1% of volume changes a by 0.34% and c by 0.33%.", "The r²SCAN gap changes by +93 meV when squeezed and by −92 meV when stretched, so dE/d ln V is −4.61 eV and dE/dP is 58.7 meV per GPa.", "The gap stays direct, so the least direct gap has nearly the same slope."]}, "run_times": {"this_property": ["r²SCAN relaxation in a fixed cell, 5 runs (32 atoms, 100 k-points): from 28 s to 2.3 min (both of those: 2 steps) on 16 vCPUs (Intel Xeon), summing to 5.0 min.", "r²SCAN single point with band energies, 3 runs (32 atoms, 49 k-points, bands at 15 k-points): 9 to 58 s each on 16 vCPUs, summing to 85 s.", "Together these used 1.7 vCPU-hours."]}}